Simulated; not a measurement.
{"material": "amorphous Al₁O₁.₀₉N₀.₂₇ on GaN", "family": "amorphous insulators on GaN and silicon carbide", "design": {"channel": "GaN", "host": "Al", "guest": null, "share": 0.5, "nitrogen": 0.2}, "what": "one periodic stack of amorphous Al₁O₁.₀₉N₀.₂₇ and GaN(0001), with two interfaces", "formula": "Al57Ga120H18N137O69", "method": "Quenched from the melt with the learned potential PET-MAD, and partly relaxed in r²SCAN with the channel's inner planes held. The barriers use this stack's line-up, HSE06 edges for the channel, and dielectric-dependent PBE0 edges for the vibrating glass. The channel is two mirrored halves, whose backs are capped with hydrogen and face each other across a gap.", "check_against_measurements": {"summary": "Barriers for holes were compared with 18 photoemission values from three groups, mostly of simple oxides on GaN. A change of insulator within one group's values was 0.63 eV off, against 1.03 eV for predicting no change, but among the metal oxides alone it was hardly better than predicting no change. Barriers for electrons failed the same check (1.6 eV off, no better than no change), and oxynitrides, the interface's own dipole and the other properties are unchecked.", "properties": {"barrier for holes": {"bar": "missed, with an error in a change of 0.63 eV, where 0.5 was allowed and predicting no change gives 1.03", "least_change_taken_as_resolved": "0.65 eV"}}, "failed": {"barrier for electrons": "an error in a change of 1.63 eV, against a bar of 0.50 and 1.60 for predicting no change"}}, "known_limit": "Against 12 measured cases on GaN and SiC, ten of this method's conduction edges were within about 0.8 eV, as often high as low. MgO's was about 3 eV too low, and that of an oxide of Al and Ti 1.5 eV too high. So a change in the barrier for electrons between insulators was no better than predicting none.", "caveats": ["By our own rule, a cell is partly crystallised if its cations' strongest Bragg peak is over half a perfect crystal's. Glassy ones have 0.15 to 0.4 of it, and some lie between.", "The hybrid's gaps of these glasses can miss those of real films by about 2 eV either way. Silica's is 9.9 eV against a measured 8.9 (Afanas'ev and Stesmans, 2000), and MgO's barriers on GaN are 2.3 eV for holes and 0.1 for electrons, against a measured 1.2 and 2.8 (Supardan and colleagues, 2019)."], "against_photoemission": "This very pair wasn't compared. In the check's Al₂O₃ on GaN, the insulator's conduction edge over the channel's valence edge is 0.13 eV above the median of 3 series of measurements (whose values span 0.8 eV), and the barrier for holes is within 0.1 eV of the median of 2 series of measurements (whose values span 0.8 eV). Nitrogen moves the valence edge, and this design may miss by another amount.", "quench_ps": 13.8, "partly_crystallised": false, "strongest_bragg_peak_of_the_cations": 0.158, "barriers_ev": {"electrons": 2.095, "holes": 0.682}, "r2scan_gap_at_one_k_point_ev": 1.555, "largest_force_left_ev_angstrom": 0.074, "structure_from_learned_potential": {"lattice_angstrom": [[9.567, 5.524, 0.0], [-9.567, 5.524, 0.0], [0.0, 0.0, 45.567]], "sites_fractional": [["Ga", 0.0028, 0.4992, 0.6141], ["Ga", 0.1666, 0.8305, 0.6133], ["Ga", 0.002, 0.9999, 0.6137], ["Ga", 0.1643, 0.3299, 0.6158], ["Ga", 0.3357, 0.6639, 0.6117], ["Ga", 0.3362, 0.1754, 0.6144], ["Ga", 0.5162, 0.5015, 0.6172], ["Ga", 0.6701, 0.8367, 0.6151], ["Ga", 0.495, 0.9971, 0.6204], ["Ga", 0.6643, 0.3278, 0.6152], ["Ga", 0.8393, 0.6731, 0.6155], ["Ga", 0.8308, 0.1673, 0.615], ["N", 0.1679, 0.6648, 0.5997], ["N", 0.3342, 0.0031, 0.6037], ["N", 0.167, 0.1674, 0.6005], ["N", 0.3396, 0.4949, 0.6036], ["N", 0.5019, 0.8366, 0.6017], ["N", 0.5042, 0.335, 0.6001], ["N", 0.6717, 0.6715, 0.6016], ["N", 0.8358, 0.0028, 0.602], ["N", 0.6609, 0.1589, 0.6017], ["N", 0.8335, 0.4995, 0.6034], ["N", 0.0031, 0.8345, 0.5999], ["N", 0.9996, 0.3319, 0.6008], ["Ga", 0.1664, 0.6663, 0.5575], ["Ga", 0.3349, 0.001, 0.5595], ["Ga", 0.1669, 0.1669, 0.5582], ["Ga", 0.3345, 0.4981, 0.5593], ["Ga", 0.5011, 0.8356, 0.5589], ["Ga", 0.5007, 0.3339, 0.5582], ["Ga", 0.6669, 0.6671, 0.5588], ["Ga", 0.8336, 0.0005, 0.5587], ["Ga", 0.6651, 0.1648, 0.5591], ["Ga", 0.8329, 0.4997, 0.5592], ["Ga", 0.0001, 0.8333, 0.5578], ["Ga", 1.0, 0.3328, 0.5583], ["N", 0.0, 0.5, 0.5447], ["N", 0.1667, 0.8333, 0.5447], ["N", 0.0, 0.0, 0.5447], ["N", 0.1667, 0.3333, 0.5447], ["N", 0.3333, 0.6667, 0.5447], ["N", 0.3333, 0.1667, 0.5447], ["N", 0.5, 0.5, 0.5447], ["N", 0.6667, 0.8333, 0.5447], ["N", 0.5, 0.0, 0.5447], ["N", 0.6667, 0.3333, 0.5447], ["N", 0.8333, 0.6667, 0.5447], ["N", 0.8333, 0.1667, 0.5447], ["Ga", 0.0, 0.5, 0.5018], ["Ga", 0.1667, 0.8333, 0.5018], ["Ga", 0.0, 0.0, 0.5018], ["Ga", 0.1667, 0.3333, 0.5018], ["Ga", 0.3333, 0.6667, 0.5018], ["Ga", 0.3333, 0.1667, 0.5018], ["Ga", 0.5, 0.5, 0.5018], ["Ga", 0.6667, 0.8333, 0.5018], ["Ga", 0.5, 0.0, 0.5018], ["Ga", 0.6667, 0.3333, 0.5018], ["Ga", 0.8333, 0.6667, 0.5018], ["Ga", 0.8333, 0.1667, 0.5018], ["N", 0.1667, 0.6667, 0.4877], ["N", 0.3333, 1.0, 0.4877], ["N", 0.1667, 0.1667, 0.4877], ["N", 0.3333, 0.5, 0.4877], ["N", 0.5, 0.8333, 0.4877], ["N", 0.5, 0.3333, 0.4877], ["N", 0.6667, 0.6667, 0.4877], ["N", 0.8333, 1.0, 0.4877], ["N", 0.6667, 0.1667, 0.4877], ["N", 0.8333, 0.5, 0.4877], ["N", 0.0, 0.8333, 0.4877], ["N", 1.0, 0.3333, 0.4877], ["Ga", 0.1667, 0.6667, 0.4448], ["Ga", 0.3333, 1.0, 0.4448], ["Ga", 0.1667, 0.1667, 0.4448], ["Ga", 0.3333, 0.5, 0.4448], ["Ga", 0.5, 0.8333, 0.4448], ["Ga", 0.5, 0.3333, 0.4448], ["Ga", 0.6667, 0.6667, 0.4448], ["Ga", 0.8333, 1.0, 0.4448], ["Ga", 0.6667, 0.1667, 0.4448], ["Ga", 0.8333, 0.5, 0.4448], ["Ga", 0.0, 0.8333, 0.4448], ["Ga", 1.0, 0.3333, 0.4448], ["N", 0.0, 0.5, 0.4307], ["N", 0.1667, 0.8333, 0.4307], ["N", 0.0, 0.0, 0.4307], ["N", 0.1667, 0.3333, 0.4307], ["N", 0.3333, 0.6667, 0.4307], ["N", 0.3333, 0.1667, 0.4307], ["N", 0.5, 0.5, 0.4307], ["N", 0.6667, 0.8333, 0.4307], ["N", 0.5, 0.0, 0.4307], ["N", 0.6667, 0.3333, 0.4307], ["N", 0.8333, 0.6667, 0.4307], ["N", 0.8333, 0.1667, 0.4307], ["Ga", 0.0, 0.5, 0.3878], ["Ga", 0.1667, 0.8333, 0.3878], ["Ga", 0.0, 0.0, 0.3878], ["Ga", 0.1667, 0.3333, 0.3878], ["Ga", 0.3333, 0.6667, 0.3878], ["Ga", 0.3333, 0.1667, 0.3878], ["Ga", 0.5, 0.5, 0.3878], ["Ga", 0.6667, 0.8333, 0.3878], ["Ga", 0.5, 0.0, 0.3878], ["Ga", 0.6667, 0.3333, 0.3878], ["Ga", 0.8333, 0.6667, 0.3878], ["Ga", 0.8333, 0.1667, 0.3878], ["N", 0.1667, 0.6667, 0.3737], ["N", 0.3333, 1.0, 0.3737], ["N", 0.1667, 0.1667, 0.3737], ["N", 0.3333, 0.5, 0.3737], ["N", 0.5, 0.8333, 0.3737], ["N", 0.5, 0.3333, 0.3737], ["N", 0.6667, 0.6667, 0.3737], ["N", 0.8333, 1.0, 0.3737], ["N", 0.6667, 0.1667, 0.3737], ["N", 0.8333, 0.5, 0.3737], ["N", 0.0, 0.8333, 0.3737], ["N", 1.0, 0.3333, 0.3737], ["H", 0.3333, 1.0, 0.3513], ["H", 0.1667, 0.1667, 0.3513], ["H", 0.3333, 0.5, 0.3513], ["H", 0.5, 0.8333, 0.3513], ["H", 0.6667, 0.6667, 0.3513], ["H", 0.6667, 0.1667, 0.3513], ["H", 0.8333, 0.5, 0.3513], ["H", 0.0, 0.8333, 0.3513], ["H", 1.0, 0.3333, 0.3513], ["Ga", 0.9985, 0.502, 0.998], ["Ga", 0.1582, 0.8271, 0.999], ["Ga", 0.9966, 0.0001, 0.0008], ["Ga", 0.1641, 0.3462, 0.0], ["Ga", 0.3292, 0.6649, 0.0007], ["Ga", 0.3299, 0.1633, 0.0008], ["Ga", 0.4973, 0.4987, 0.9999], ["Ga", 0.6637, 0.833, 0.0045], ["Ga", 0.4982, 0.0002, 0.0034], ["Ga", 0.6611, 0.3291, 1.0], ["Ga", 0.8249, 0.6642, 0.999], ["Ga", 0.8397, 0.171, 0.9987], ["N", 0.1638, 0.6662, 0.0139], ["N", 0.3265, 0.9944, 0.0147], ["N", 0.1645, 0.1722, 0.0119], ["N", 0.3357, 0.5032, 0.0147], ["N", 0.4954, 0.8318, 0.0152], ["N", 0.4952, 0.3302, 0.0143], ["N", 0.6615, 0.6637, 0.0152], ["N", 0.8326, 0.0012, 0.0149], ["N", 0.669, 0.1673, 0.0138], ["N", 0.8288, 0.4979, 0.0125], ["N", 0.9943, 0.8307, 0.0143], ["N", 0.9975, 0.3398, 0.0152], ["Ga", 0.1659, 0.6664, 0.0567], ["Ga", 0.3315, 0.9986, 0.0574], ["Ga", 0.1664, 0.1679, 0.0564], ["Ga", 0.3341, 0.5005, 0.0572], ["Ga", 0.4988, 0.8325, 0.0579], ["Ga", 0.4997, 0.3331, 0.0571], ["Ga", 0.6664, 0.6654, 0.0575], ["Ga", 0.8342, 0.0013, 0.0575], ["Ga", 0.6684, 0.1677, 0.0569], ["Ga", 0.8335, 0.4999, 0.0561], ["Ga", 0.9993, 0.8326, 0.0568], ["Ga", 0.9996, 0.3347, 0.0571], ["N", 0.0, 0.5, 0.071], ["N", 0.1667, 0.8333, 0.071], ["N", 0.0, 0.0, 0.071], ["N", 0.1667, 0.3333, 0.071], ["N", 0.3333, 0.6667, 0.071], ["N", 0.3333, 0.1667, 0.071], ["N", 0.5, 0.5, 0.071], ["N", 0.6667, 0.8333, 0.071], ["N", 0.5, 0.0, 0.071], ["N", 0.6667, 0.3333, 0.071], ["N", 0.8333, 0.6667, 0.071], ["N", 0.8333, 0.1667, 0.071], ["Ga", 0.0, 0.5, 0.114], ["Ga", 0.1667, 0.8333, 0.114], ["Ga", 0.0, 0.0, 0.114], ["Ga", 0.1667, 0.3333, 0.114], ["Ga", 0.3333, 0.6667, 0.114], ["Ga", 0.3333, 0.1667, 0.114], ["Ga", 0.5, 0.5, 0.114], ["Ga", 0.6667, 0.8333, 0.114], ["Ga", 0.5, 0.0, 0.114], ["Ga", 0.6667, 0.3333, 0.114], ["Ga", 0.8333, 0.6667, 0.114], ["Ga", 0.8333, 0.1667, 0.114], ["N", 0.1667, 0.6667, 0.128], ["N", 0.3333, 1.0, 0.128], ["N", 0.1667, 0.1667, 0.128], ["N", 0.3333, 0.5, 0.128], ["N", 0.5, 0.8333, 0.128], ["N", 0.5, 0.3333, 0.128], ["N", 0.6667, 0.6667, 0.128], ["N", 0.8333, 1.0, 0.128], ["N", 0.6667, 0.1667, 0.128], ["N", 0.8333, 0.5, 0.128], ["N", 0.0, 0.8333, 0.128], ["N", 1.0, 0.3333, 0.128], ["Ga", 0.1667, 0.6667, 0.171], ["Ga", 0.3333, 1.0, 0.171], ["Ga", 0.1667, 0.1667, 0.171], ["Ga", 0.3333, 0.5, 0.171], ["Ga", 0.5, 0.8333, 0.171], ["Ga", 0.5, 0.3333, 0.171], ["Ga", 0.6667, 0.6667, 0.171], ["Ga", 0.8333, 1.0, 0.171], ["Ga", 0.6667, 0.1667, 0.171], ["Ga", 0.8333, 0.5, 0.171], ["Ga", 0.0, 0.8333, 0.171], ["Ga", 1.0, 0.3333, 0.171], ["N", 0.0, 0.5, 0.185], ["N", 0.1667, 0.8333, 0.185], ["N", 0.0, 0.0, 0.185], ["N", 0.1667, 0.3333, 0.185], ["N", 0.3333, 0.6667, 0.185], ["N", 0.3333, 0.1667, 0.185], ["N", 0.5, 0.5, 0.185], ["N", 0.6667, 0.8333, 0.185], ["N", 0.5, 0.0, 0.185], ["N", 0.6667, 0.3333, 0.185], ["N", 0.8333, 0.6667, 0.185], ["N", 0.8333, 0.1667, 0.185], ["Ga", 0.0, 0.5, 0.228], ["Ga", 0.1667, 0.8333, 0.228], ["Ga", 0.0, 0.0, 0.228], ["Ga", 0.1667, 0.3333, 0.228], ["Ga", 0.3333, 0.6667, 0.228], ["Ga", 0.3333, 0.1667, 0.228], ["Ga", 0.5, 0.5, 0.228], ["Ga", 0.6667, 0.8333, 0.228], ["Ga", 0.5, 0.0, 0.228], ["Ga", 0.6667, 0.3333, 0.228], ["Ga", 0.8333, 0.6667, 0.228], ["Ga", 0.8333, 0.1667, 0.228], ["N", 0.1667, 0.6667, 0.242], ["N", 0.3333, 1.0, 0.242], ["N", 0.1667, 0.1667, 0.242], ["N", 0.3333, 0.5, 0.242], ["N", 0.5, 0.8333, 0.242], ["N", 0.5, 0.3333, 0.242], ["N", 0.6667, 0.6667, 0.242], ["N", 0.8333, 1.0, 0.242], ["N", 0.6667, 0.1667, 0.242], ["N", 0.8333, 0.5, 0.242], ["N", 0.0, 0.8333, 0.242], ["N", 1.0, 0.3333, 0.242], ["H", 0.3333, 1.0, 0.2644], ["H", 0.1667, 0.1667, 0.2644], ["H", 0.3333, 0.5, 0.2644], ["H", 0.5, 0.8333, 0.2644], ["H", 0.6667, 0.6667, 0.2644], ["H", 0.6667, 0.1667, 0.2644], ["H", 0.8333, 0.5, 0.2644], ["H", 0.0, 0.8333, 0.2644], ["H", 1.0, 0.3333, 0.2644], ["O", 0.9239, 0.0365, 0.802], ["Al", 0.1757, 0.6582, 0.6685], ["Al", 0.6421, 0.8507, 0.7744], ["N", 0.243, 0.7235, 0.7044], ["O", 0.3247, 0.6876, 0.8115], ["Al", 0.4025, 0.5548, 0.7671], ["Al", 0.5163, 0.5739, 0.8765], ["Al", 0.8413, 0.4484, 0.8823], ["O", 0.1897, 0.4955, 0.8528], ["O", 0.6533, 0.8404, 0.6555], ["N", 0.2878, 0.9084, 0.8014], ["O", 0.8454, 0.6649, 0.7607], ["O", 0.9984, 0.3593, 0.7088], ["Al", 0.3573, 0.9902, 0.6945], ["N", 0.6754, 0.3357, 0.8616], ["Al", 0.5069, 0.842, 0.9498], ["O", 0.5607, 0.5567, 0.7567], ["Al", 0.0649, 0.3322, 0.8794], ["Al", 0.133, 0.1517, 0.9009], ["O", 0.7137, 0.2322, 0.8134], ["O", 0.396, 0.559, 0.9061], ["N", 0.2932, 0.4946, 0.7346], ["Al", 0.8171, 0.3725, 0.7175], ["O", 0.6588, 0.8379, 0.9633], ["Al", 0.0375, 0.274, 0.9377], ["Al", 0.3603, 0.6795, 0.7244], ["O", 0.3376, 0.4479, 0.7978], ["O", 0.7339, 0.6948, 0.7051], ["O", 0.4154, 0.442, 0.8494], ["Al", 0.8657, 0.8778, 0.8183], ["O", 0.1418, 0.7896, 0.6536], ["O", 0.167, 0.2481, 0.8681], ["Al", 0.3982, 0.8653, 0.8274], ["N", 0.7987, 0.6596, 0.9571], ["O", 0.093, 0.6908, 0.7618], ["Al", 0.5366, 0.9911, 0.8891], ["O", 0.0899, 0.4241, 0.9133], ["O", 0.0451, 0.4945, 0.6541], ["O", 0.5306, 0.1273, 0.7651], ["Al", 0.8307, 0.7665, 0.8861], ["O", 0.4619, 0.739, 0.7616], ["Al", 0.8092, 0.8336, 0.9484], ["Al", 0.4839, 0.8059, 0.6699], ["Al", 0.3653, 0.2952, 0.7879], ["Al", 0.3133, 0.0172, 0.8808], ["O", 0.6169, 0.3074, 0.9593], ["O", 0.4724, 0.1754, 0.6997], ["O", 0.5287, 0.419, 0.7062], ["O", 0.8721, 0.7171, 0.6553], ["O", 0.9914, 0.8243, 0.8091], ["O", 0.9847, 0.6011, 0.8656], ["Al", 0.2067, 0.079, 0.727], ["O", 0.3317, 0.6778, 0.652], ["O", 0.8293, 0.4895, 0.6915], ["O", 0.7152, 0.0347, 0.7637], ["N", 0.9212, 0.3455, 0.8616], ["O", 0.1519, 0.9039, 0.8593], ["Al", 0.0423, 0.5086, 0.8426], ["O", 0.5087, 0.9987, 0.9621], ["Al", 0.6699, 0.3679, 0.8218], ["O", 0.795, 0.8659, 0.9122], ["Al", 0.1313, 0.3292, 0.7268], ["O", 0.0025, 0.7879, 0.7096], ["N", 0.4907, 0.9789, 0.665], ["Al", 0.5235, 0.2519, 0.7359], ["O", 0.6841, 0.606, 0.8823], ["O", 0.5079, 0.85, 0.9122], ["O", 0.0225, 0.5564, 0.9578], ["N", 0.9715, 0.1571, 0.9035], ["Al", 0.8295, 0.0078, 0.8866], ["O", 0.3418, 0.6944, 0.9596], ["O", 0.029, 0.9983, 0.6537], ["N", 0.4849, 0.1115, 0.906], ["O", 0.1098, 0.2805, 0.6556], ["O", 0.977, 0.7585, 0.9059], ["Al", 0.349, 0.0306, 0.7683], ["Al", 0.1081, 0.7524, 0.8834], ["Al", 0.9495, 0.6602, 0.7905], ["Al", 0.8521, 0.0504, 0.7405], ["O", 0.5075, 0.384, 0.9117], ["O", 0.6143, 0.272, 0.6537], ["Al", 0.526, 0.2748, 0.8857], ["Al", 0.9861, 0.3254, 0.6705], ["O", 0.3375, 0.2415, 0.653], ["Al", 0.4874, 0.1364, 0.9455], ["O", 0.5686, 0.9454, 0.8117], ["O", 0.7762, 0.8625, 0.7504], ["O", 0.9897, 0.9704, 0.9593], ["N", 0.6925, 0.0348, 0.8672], ["N", 0.2199, 0.148, 0.8101], ["Al", 0.1736, 0.5664, 0.9391], ["O", 0.5014, 0.4841, 0.9593], ["O", 0.5964, 0.4978, 0.6541], ["O", 0.843, 0.0033, 0.7035], ["O", 0.6823, 0.7923, 0.8077], ["O", 0.8095, 0.4863, 0.9183], ["O", 0.7013, 0.3867, 0.7458], ["O", 0.3225, 0.1105, 0.9608], ["Al", 0.6555, 0.4727, 0.9394], ["O", 0.5415, 0.3635, 0.7979], ["O", 0.8952, 0.1873, 0.9614], ["O", 0.1667, 0.4194, 0.9632], ["Al", 0.5419, 0.5768, 0.7172], ["Al", 0.1437, 0.7767, 0.7277], ["O", 0.1685, 0.2067, 0.7077], ["Al", 0.3739, 0.7183, 0.8882], ["O", 0.7164, 0.1978, 0.7097], ["Al", 0.7521, 0.5811, 0.6787], ["O", 0.1892, 0.0288, 0.9081], ["O", 0.2058, 0.0156, 0.6864], ["Al", 0.3508, 0.5568, 0.8323], ["N", 0.3746, 0.8882, 0.8666], ["Al", 0.8909, 0.8061, 0.7371], ["Al", 0.6389, 0.0976, 0.7876], ["O", 0.0545, 0.5997, 0.8107], ["Al", 0.1661, 0.9516, 0.8212], ["O", 0.2088, 0.6929, 0.9062], ["Al", 0.7105, 0.84, 0.6931], ["O", 0.1205, 0.8201, 0.958], ["Al", 0.6849, 0.507, 0.7709], ["N", 0.3457, 0.2024, 0.7539], ["N", 0.52, 0.7316, 0.7032], ["O", 0.3746, 0.181, 0.8625], ["Al", 0.0673, 0.1037, 0.7803], ["O", 0.0517, 0.9804, 0.7507], ["Al", 0.5004, 0.3196, 0.6736], ["Al", 0.9485, 0.6526, 0.9396], ["N", 0.4856, 0.7073, 0.8569], ["Al", 0.3796, 0.4222, 0.9299], ["Al", 0.166, 0.1585, 0.6706], ["Al", 0.1532, 0.984, 0.9457], ["O", 0.8207, 0.2016, 0.6552], ["Al", 0.04, 0.856, 0.6719], ["Al", 0.2924, 0.2611, 0.8444], ["N", 0.2835, 0.9536, 0.733], ["O", 0.02, 0.2003, 0.754], ["Al", 0.653, 0.1553, 0.6743], ["N", 0.8303, 0.8858, 0.8571], ["Al", 0.7507, 0.2095, 0.8511], ["Al", 0.2071, 0.7167, 0.7912], ["O", 0.7887, 0.5231, 0.8043], ["O", 0.2159, 0.2677, 0.9304], ["Al", 0.6468, 0.8633, 0.8422]]}, "structure_after_r2scan": {"lattice_angstrom": [[9.567, 5.524, 0.0], [-9.567, 5.524, 0.0], [0.0, 0.0, 45.567]], "sites_fractional": [["Ga", 0.0035, 0.4997, 0.6143], ["Ga", 0.1662, 0.8303, 0.6138], ["Ga", 0.0015, 0.9993, 0.6144], ["Ga", 0.1645, 0.3298, 0.6162], ["Ga", 0.3369, 0.6655, 0.612], ["Ga", 0.3364, 0.1769, 0.6145], ["Ga", 0.5163, 0.5022, 0.6155], ["Ga", 0.6698, 0.838, 0.6154], ["Ga", 0.4961, 0.9991, 0.6204], ["Ga", 0.6644, 0.3316, 0.6155], ["Ga", 0.8364, 0.6713, 0.6166], ["Ga", 0.8312, 0.1687, 0.6154], ["N", 0.1686, 0.6655, 0.5999], ["N", 0.3341, 0.0037, 0.6039], ["N", 0.1664, 0.1673, 0.6007], ["N", 0.3389, 0.4956, 0.6034], ["N", 0.5023, 0.8384, 0.6017], ["N", 0.5031, 0.3337, 0.5994], ["N", 0.673, 0.675, 0.6011], ["N", 0.8364, 0.0042, 0.6023], ["N", 0.6622, 0.1614, 0.6019], ["N", 0.8348, 0.5006, 0.6032], ["N", 0.0022, 0.8337, 0.6004], ["N", 0.0002, 0.3323, 0.601], ["Ga", 0.1663, 0.6664, 0.5577], ["Ga", 0.3348, 0.0011, 0.5597], ["Ga", 0.1667, 0.1668, 0.5584], ["Ga", 0.3341, 0.4981, 0.5593], ["Ga", 0.5013, 0.8358, 0.559], ["Ga", 0.5005, 0.3334, 0.5578], ["Ga", 0.6677, 0.668, 0.5587], ["Ga", 0.8337, 0.0008, 0.559], ["Ga", 0.6652, 0.165, 0.5593], ["Ga", 0.833, 0.5001, 0.5594], ["Ga", 0.9998, 0.8331, 0.5583], ["Ga", 0.9999, 0.3327, 0.5585], ["N", 0.0, 0.5, 0.5447], ["N", 0.1667, 0.8333, 0.5447], ["N", 0.0, 0.0, 0.5447], ["N", 0.1667, 0.3333, 0.5447], ["N", 0.3333, 0.6667, 0.5447], ["N", 0.3333, 0.1667, 0.5447], ["N", 0.5, 0.5, 0.5447], ["N", 0.6667, 0.8333, 0.5447], ["N", 0.5, 0.0, 0.5447], ["N", 0.6667, 0.3333, 0.5447], ["N", 0.8333, 0.6667, 0.5447], ["N", 0.8333, 0.1667, 0.5447], ["Ga", 0.0, 0.5, 0.5018], ["Ga", 0.1667, 0.8333, 0.5018], ["Ga", 0.0, 0.0, 0.5018], ["Ga", 0.1667, 0.3333, 0.5018], ["Ga", 0.3333, 0.6667, 0.5018], ["Ga", 0.3333, 0.1667, 0.5018], ["Ga", 0.5, 0.5, 0.5018], ["Ga", 0.6667, 0.8333, 0.5018], ["Ga", 0.5, 0.0, 0.5018], ["Ga", 0.6667, 0.3333, 0.5018], ["Ga", 0.8333, 0.6667, 0.5018], ["Ga", 0.8333, 0.1667, 0.5018], ["N", 0.1667, 0.6667, 0.4877], ["N", 0.3333, 1.0, 0.4877], ["N", 0.1667, 0.1667, 0.4877], ["N", 0.3333, 0.5, 0.4877], ["N", 0.5, 0.8333, 0.4877], ["N", 0.5, 0.3333, 0.4877], ["N", 0.6667, 0.6667, 0.4877], ["N", 0.8333, 1.0, 0.4877], ["N", 0.6667, 0.1667, 0.4877], ["N", 0.8333, 0.5, 0.4877], ["N", 0.0, 0.8333, 0.4877], ["N", 1.0, 0.3333, 0.4877], ["Ga", 0.1667, 0.6667, 0.4448], ["Ga", 0.3333, 1.0, 0.4448], ["Ga", 0.1667, 0.1667, 0.4448], ["Ga", 0.3333, 0.5, 0.4448], ["Ga", 0.5, 0.8333, 0.4448], ["Ga", 0.5, 0.3333, 0.4448], ["Ga", 0.6667, 0.6667, 0.4448], ["Ga", 0.8333, 1.0, 0.4448], ["Ga", 0.6667, 0.1667, 0.4448], ["Ga", 0.8333, 0.5, 0.4448], ["Ga", 0.0, 0.8333, 0.4448], ["Ga", 1.0, 0.3333, 0.4448], ["N", 0.0, 0.5, 0.4307], ["N", 0.1667, 0.8333, 0.4307], ["N", 0.0, 0.0, 0.4307], ["N", 0.1667, 0.3333, 0.4307], ["N", 0.3333, 0.6667, 0.4307], ["N", 0.3333, 0.1667, 0.4307], ["N", 0.5, 0.5, 0.4307], ["N", 0.6667, 0.8333, 0.4307], ["N", 0.5, 0.0, 0.4307], ["N", 0.6667, 0.3333, 0.4307], ["N", 0.8333, 0.6667, 0.4307], ["N", 0.8333, 0.1667, 0.4307], ["Ga", 0.0, 0.5, 0.3878], ["Ga", 0.1667, 0.8333, 0.3878], ["Ga", 0.0, 0.0, 0.3878], ["Ga", 0.1667, 0.3333, 0.3878], ["Ga", 0.3333, 0.6667, 0.3878], ["Ga", 0.3333, 0.1667, 0.3878], ["Ga", 0.5, 0.5, 0.3878], ["Ga", 0.6667, 0.8333, 0.3878], ["Ga", 0.5, 0.0, 0.3878], ["Ga", 0.6667, 0.3333, 0.3878], ["Ga", 0.8333, 0.6667, 0.3878], ["Ga", 0.8333, 0.1667, 0.3878], ["N", 0.1667, 0.6667, 0.3737], ["N", 0.3333, 1.0, 0.3737], ["N", 0.1667, 0.1667, 0.3737], ["N", 0.3333, 0.5, 0.3737], ["N", 0.5, 0.8333, 0.3737], ["N", 0.5, 0.3333, 0.3737], ["N", 0.6667, 0.6667, 0.3737], ["N", 0.8333, 1.0, 0.3737], ["N", 0.6667, 0.1667, 0.3737], ["N", 0.8333, 0.5, 0.3737], ["N", 0.0, 0.8333, 0.3737], ["N", 1.0, 0.3333, 0.3737], ["H", 0.3333, 1.0, 0.3513], ["H", 0.1667, 0.1667, 0.3513], ["H", 0.3333, 0.5, 0.3513], ["H", 0.5, 0.8333, 0.3513], ["H", 0.6667, 0.6667, 0.3513], ["H", 0.6667, 0.1667, 0.3513], ["H", 0.8333, 0.5, 0.3513], ["H", 0.0, 0.8333, 0.3513], ["H", 1.0, 0.3333, 0.3513], ["Ga", 0.0006, 0.5019, 0.998], ["Ga", 0.1601, 0.8272, 0.999], ["Ga", 0.9981, 0.9996, 0.0008], ["Ga", 0.1654, 0.3454, 1.0], ["Ga", 0.3302, 0.6643, 0.0007], ["Ga", 0.3319, 0.1633, 0.0007], ["Ga", 0.4989, 0.4984, 0.9997], ["Ga", 0.6651, 0.8326, 0.0044], ["Ga", 0.4994, 0.9998, 0.0032], ["Ga", 0.6627, 0.3288, 0.9998], ["Ga", 0.8269, 0.6637, 0.9989], ["Ga", 0.8413, 0.1709, 0.9985], ["N", 0.1653, 0.6662, 0.014], ["N", 0.3283, 0.9945, 0.0148], ["N", 0.1661, 0.1717, 0.012], ["N", 0.3372, 0.5029, 0.0146], ["N", 0.4969, 0.8316, 0.0152], ["N", 0.4969, 0.3301, 0.0143], ["N", 0.6632, 0.6635, 0.0151], ["N", 0.8341, 0.001, 0.0148], ["N", 0.6703, 0.167, 0.0138], ["N", 0.8306, 0.4975, 0.0125], ["N", 0.9959, 0.8306, 0.0144], ["N", 0.9991, 0.3397, 0.0152], ["Ga", 0.166, 0.6665, 0.0567], ["Ga", 0.3317, 0.9985, 0.0573], ["Ga", 0.1666, 0.1679, 0.0563], ["Ga", 0.3343, 0.5004, 0.057], ["Ga", 0.4988, 0.8326, 0.0578], ["Ga", 0.4998, 0.3332, 0.0569], ["Ga", 0.6665, 0.6653, 0.0574], ["Ga", 0.8343, 0.0013, 0.0573], ["Ga", 0.6686, 0.1678, 0.0567], ["Ga", 0.8337, 0.4998, 0.056], ["Ga", 0.9993, 0.8324, 0.0568], ["Ga", 0.9997, 0.3347, 0.057], ["N", 0.0, 0.5, 0.071], ["N", 0.1667, 0.8333, 0.071], ["N", 0.0, 0.0, 0.071], ["N", 0.1667, 0.3333, 0.071], ["N", 0.3333, 0.6667, 0.071], ["N", 0.3333, 0.1667, 0.071], ["N", 0.5, 0.5, 0.071], ["N", 0.6667, 0.8333, 0.071], ["N", 0.5, 0.0, 0.071], ["N", 0.6667, 0.3333, 0.071], ["N", 0.8333, 0.6667, 0.071], ["N", 0.8333, 0.1667, 0.071], ["Ga", 0.0, 0.5, 0.114], ["Ga", 0.1667, 0.8333, 0.114], ["Ga", 0.0, 0.0, 0.114], ["Ga", 0.1667, 0.3333, 0.114], ["Ga", 0.3333, 0.6667, 0.114], ["Ga", 0.3333, 0.1667, 0.114], ["Ga", 0.5, 0.5, 0.114], ["Ga", 0.6667, 0.8333, 0.114], ["Ga", 0.5, 0.0, 0.114], ["Ga", 0.6667, 0.3333, 0.114], ["Ga", 0.8333, 0.6667, 0.114], ["Ga", 0.8333, 0.1667, 0.114], ["N", 0.1667, 0.6667, 0.128], ["N", 0.3333, 1.0, 0.128], ["N", 0.1667, 0.1667, 0.128], ["N", 0.3333, 0.5, 0.128], ["N", 0.5, 0.8333, 0.128], ["N", 0.5, 0.3333, 0.128], ["N", 0.6667, 0.6667, 0.128], ["N", 0.8333, 1.0, 0.128], ["N", 0.6667, 0.1667, 0.128], ["N", 0.8333, 0.5, 0.128], ["N", 0.0, 0.8333, 0.128], ["N", 1.0, 0.3333, 0.128], ["Ga", 0.1667, 0.6667, 0.171], ["Ga", 0.3333, 1.0, 0.171], ["Ga", 0.1667, 0.1667, 0.171], ["Ga", 0.3333, 0.5, 0.171], ["Ga", 0.5, 0.8333, 0.171], ["Ga", 0.5, 0.3333, 0.171], ["Ga", 0.6667, 0.6667, 0.171], ["Ga", 0.8333, 1.0, 0.171], ["Ga", 0.6667, 0.1667, 0.171], ["Ga", 0.8333, 0.5, 0.171], ["Ga", 0.0, 0.8333, 0.171], ["Ga", 1.0, 0.3333, 0.171], ["N", 0.0, 0.5, 0.185], ["N", 0.1667, 0.8333, 0.185], ["N", 0.0, 0.0, 0.185], ["N", 0.1667, 0.3333, 0.185], ["N", 0.3333, 0.6667, 0.185], ["N", 0.3333, 0.1667, 0.185], ["N", 0.5, 0.5, 0.185], ["N", 0.6667, 0.8333, 0.185], ["N", 0.5, 0.0, 0.185], ["N", 0.6667, 0.3333, 0.185], ["N", 0.8333, 0.6667, 0.185], ["N", 0.8333, 0.1667, 0.185], ["Ga", 0.0, 0.5, 0.228], ["Ga", 0.1667, 0.8333, 0.228], ["Ga", 0.0, 0.0, 0.228], ["Ga", 0.1667, 0.3333, 0.228], ["Ga", 0.3333, 0.6667, 0.228], ["Ga", 0.3333, 0.1667, 0.228], ["Ga", 0.5, 0.5, 0.228], ["Ga", 0.6667, 0.8333, 0.228], ["Ga", 0.5, 0.0, 0.228], ["Ga", 0.6667, 0.3333, 0.228], ["Ga", 0.8333, 0.6667, 0.228], ["Ga", 0.8333, 0.1667, 0.228], ["N", 0.1667, 0.6667, 0.242], ["N", 0.3333, 1.0, 0.242], ["N", 0.1667, 0.1667, 0.242], ["N", 0.3333, 0.5, 0.242], ["N", 0.5, 0.8333, 0.242], ["N", 0.5, 0.3333, 0.242], ["N", 0.6667, 0.6667, 0.242], ["N", 0.8333, 1.0, 0.242], ["N", 0.6667, 0.1667, 0.242], ["N", 0.8333, 0.5, 0.242], ["N", 0.0, 0.8333, 0.242], ["N", 1.0, 0.3333, 0.242], ["H", 0.3333, 1.0, 0.2644], ["H", 0.1667, 0.1667, 0.2644], ["H", 0.3333, 0.5, 0.2644], ["H", 0.5, 0.8333, 0.2644], ["H", 0.6667, 0.6667, 0.2644], ["H", 0.6667, 0.1667, 0.2644], ["H", 0.8333, 0.5, 0.2644], ["H", 0.0, 0.8333, 0.2644], ["H", 1.0, 0.3333, 0.2644], ["O", 0.9318, 0.0363, 0.8028], ["Al", 0.1771, 0.6576, 0.6689], ["Al", 0.6504, 0.8455, 0.7743], ["N", 0.2386, 0.7055, 0.7052], ["O", 0.3283, 0.6838, 0.8114], ["Al", 0.4065, 0.5498, 0.7673], ["Al", 0.5193, 0.5732, 0.8767], ["Al", 0.8475, 0.4463, 0.8823], ["O", 0.1932, 0.4915, 0.8527], ["O", 0.6543, 0.8476, 0.6557], ["N", 0.2938, 0.9059, 0.8014], ["O", 0.8498, 0.663, 0.7607], ["O", 0.9889, 0.3518, 0.7098], ["Al", 0.3639, 0.0058, 0.693], ["N", 0.6806, 0.3343, 0.862], ["Al", 0.508, 0.8401, 0.9498], ["O", 0.5673, 0.5552, 0.7562], ["Al", 0.0684, 0.3291, 0.8793], ["Al", 0.1362, 0.15, 0.901], ["O", 0.7187, 0.2293, 0.8141], ["O", 0.3993, 0.5576, 0.9064], ["N", 0.289, 0.4906, 0.7365], ["Al", 0.8249, 0.3787, 0.7176], ["O", 0.6603, 0.8365, 0.9633], ["Al", 0.04, 0.2723, 0.9376], ["Al", 0.3618, 0.6721, 0.7247], ["O", 0.3467, 0.4439, 0.7981], ["O", 0.7531, 0.7159, 0.7051], ["O", 0.4193, 0.4398, 0.8501], ["Al", 0.8722, 0.8768, 0.8189], ["O", 0.145, 0.7907, 0.6541], ["O", 0.1692, 0.2438, 0.8679], ["Al", 0.4008, 0.8597, 0.8281], ["N", 0.8013, 0.658, 0.957], ["O", 0.1003, 0.6963, 0.762], ["Al", 0.5387, 0.9878, 0.8893], ["O", 0.0921, 0.4217, 0.9133], ["O", 0.0486, 0.4938, 0.6541], ["O", 0.5379, 0.1129, 0.7659], ["Al", 0.8341, 0.7655, 0.8863], ["O", 0.4716, 0.7348, 0.7616], ["Al", 0.8114, 0.8324, 0.9484], ["Al", 0.4838, 0.8086, 0.6711], ["Al", 0.375, 0.2904, 0.7877], ["Al", 0.3163, 0.0159, 0.8809], ["O", 0.6198, 0.3063, 0.9593], ["O", 0.4663, 0.1908, 0.6996], ["O", 0.568, 0.4596, 0.7005], ["O", 0.873, 0.7162, 0.6561], ["O", 0.9975, 0.8234, 0.8092], ["O", 0.9905, 0.5995, 0.8653], ["Al", 0.2207, 0.0859, 0.7273], ["O", 0.3349, 0.6822, 0.652], ["O", 0.8367, 0.4939, 0.6913], ["O", 0.7217, 0.0306, 0.7653], ["N", 0.9253, 0.3427, 0.8619], ["O", 0.1562, 0.9035, 0.8592], ["Al", 0.046, 0.5047, 0.8424], ["O", 0.5101, 0.9971, 0.9621], ["Al", 0.6775, 0.3669, 0.8222], ["O", 0.7992, 0.8653, 0.9124], ["Al", 0.1307, 0.3277, 0.7281], ["O", 0.0139, 0.7915, 0.71], ["N", 0.4915, 0.9832, 0.6656], ["Al", 0.5479, 0.2292, 0.736], ["O", 0.6858, 0.6055, 0.8841], ["O", 0.51, 0.8472, 0.9123], ["O", 0.0254, 0.5564, 0.9579], ["N", 0.975, 0.1552, 0.9038], ["Al", 0.8329, 0.0061, 0.8867], ["O", 0.3434, 0.6926, 0.9598], ["O", 0.0289, 0.9986, 0.6543], ["N", 0.4878, 0.1091, 0.9058], ["O", 0.1109, 0.2807, 0.6561], ["O", 0.9811, 0.7567, 0.9057], ["Al", 0.3553, 0.0251, 0.768], ["Al", 0.1131, 0.751, 0.8831], ["Al", 0.9546, 0.6593, 0.7905], ["Al", 0.8578, 0.0507, 0.7419], ["O", 0.5096, 0.3796, 0.912], ["O", 0.6135, 0.2705, 0.6536], ["Al", 0.5297, 0.2729, 0.8856], ["Al", 0.9888, 0.3264, 0.6711], ["O", 0.3397, 0.2471, 0.6528], ["Al", 0.4902, 0.1356, 0.9452], ["O", 0.5732, 0.9405, 0.8137], ["O", 0.7888, 0.8655, 0.7504], ["O", 0.9922, 0.9692, 0.9595], ["N", 0.6956, 0.0324, 0.8678], ["N", 0.2263, 0.1465, 0.8099], ["Al", 0.1755, 0.564, 0.9389], ["O", 0.504, 0.483, 0.9594], ["O", 0.609, 0.498, 0.6494], ["O", 0.836, 0.0194, 0.7042], ["O", 0.6901, 0.7904, 0.8077], ["O", 0.8139, 0.4848, 0.9183], ["O", 0.71, 0.386, 0.7466], ["O", 0.3257, 0.1098, 0.9609], ["Al", 0.6587, 0.4715, 0.9389], ["O", 0.5497, 0.3617, 0.7983], ["O", 0.897, 0.1866, 0.9614], ["O", 0.1674, 0.4174, 0.9633], ["Al", 0.5673, 0.5983, 0.7179], ["Al", 0.1543, 0.7773, 0.7274], ["O", 0.1726, 0.2091, 0.7084], ["Al", 0.3762, 0.7155, 0.8883], ["O", 0.6948, 0.2043, 0.7113], ["Al", 0.7471, 0.5783, 0.68], ["O", 0.1923, 0.0273, 0.9082], ["O", 0.2078, 0.0194, 0.686], ["Al", 0.355, 0.5536, 0.8324], ["N", 0.3745, 0.8833, 0.8673], ["Al", 0.9024, 0.807, 0.7375], ["Al", 0.645, 0.0896, 0.7898], ["O", 0.0576, 0.5938, 0.81], ["Al", 0.1727, 0.9512, 0.8212], ["O", 0.2116, 0.6903, 0.9065], ["Al", 0.7171, 0.8521, 0.6929], ["O", 0.1242, 0.8205, 0.9584], ["Al", 0.6893, 0.5037, 0.7714], ["N", 0.3635, 0.1997, 0.754], ["N", 0.526, 0.7355, 0.7035], ["O", 0.379, 0.1792, 0.8624], ["Al", 0.0745, 0.1026, 0.7812], ["O", 0.064, 0.9839, 0.751], ["Al", 0.5063, 0.3291, 0.6726], ["Al", 0.9509, 0.6503, 0.9391], ["N", 0.4885, 0.7051, 0.857], ["Al", 0.3832, 0.42, 0.9297], ["Al", 0.1686, 0.1597, 0.6713], ["Al", 0.1562, 0.9832, 0.9457], ["O", 0.8219, 0.2045, 0.6561], ["Al", 0.0408, 0.8546, 0.6724], ["Al", 0.2964, 0.2594, 0.8443], ["N", 0.2977, 0.9552, 0.7312], ["O", 0.0237, 0.1989, 0.7551], ["Al", 0.6558, 0.1588, 0.6742], ["N", 0.8335, 0.8837, 0.8574], ["Al", 0.754, 0.2071, 0.8519], ["Al", 0.2109, 0.7132, 0.7912], ["O", 0.7949, 0.5229, 0.8047], ["O", 0.2192, 0.2661, 0.9306], ["Al", 0.6509, 0.8609, 0.8424]]}, "definitions": "The barrier for holes is the channel's valence edge less the insulator's, and that for electrons is the insulator's conduction edge less the channel's. By our own rule, the glass's valence edge passes over one filled level for every 20 anions, which in oxides usually puts it 0.2 to 0.7 eV under the highest, and with nitrogen can put it further. Its conduction edge passes over up to as many empty levels that are spread over fewer than ten atoms.", "run_times": ["r²SCAN and HSE06 on the channel's crystal (4 atoms): 11 s on 16 vCPUs (Intel Xeon).", "melt, quench and vibrations of the glass with PET-MAD, 6 runs (130 atoms): 1,934 to 3,005 s each on 4 vCPUs (AMD EPYC).", "r²SCAN relaxation of the glass in the DFT code, 6 runs (130 atoms): 76 to 394 s each on 16 vCPUs (AMD EPYC, Intel Xeon).", "levels of the glass in the DFT code, once with HSE06 and twice with dielectric-dependent PBE0, 6 runs (130 atoms): 138 to 437 s each on 16 vCPUs (AMD EPYC, Intel Xeon).", "melt and quench of the insulator on the channel with PET-MAD, 10 runs (311 atoms): 803 to 2,347 s each on 16 vCPUs (AMD EPYC, Intel Xeon).", "r²SCAN relaxation of the stack in the DFT code, 10 runs (401 atoms): 290 to 857 s each on 16 vCPUs (AMD EPYC, Intel Xeon)."]}